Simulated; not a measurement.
{"formula": "Sr6InRu2O12", "space_group": "C2/m", "property": "magnetic moments under pressure", "method": {"name": "r²SCAN, from cells of slightly less and more volume with the shape and atoms relaxed, at 0 K", "program": "dft", "known_error": "In our tests of r²SCAN on three strongly magnetic metals, the net moment's fall with pressure was within 12% of the measured one in two of them, but three times too small in YFe₂, and in 29 crystals whose d ln m/d ln V was 1 or more, another meta-GGA found no magnetic order in half, and typically differed by a factor of two in the rest."}, "notes": ["The remaining notes are on the crystal's structure and ground state.", "Without a U, r²SCAN can turn an insulating oxide or halide with moments into a metal.", "r²SCAN can give a metal moments that are too large, or that the real one lacks, and can choose the wrong order."], "caution": "The crystal's structure or ground state is in some doubt; see the notes after the results.", "structure": {"cell": {"a": 17.016, "b": 5.668, "c": 6.861, "beta": 114.34}, "sites": [["Sr", "4i", 0.1204, 0, 0.7147], ["Sr", "4i", 0.2128, 0, 0.2879], ["Sr", "4i", 0.4494, 0, 0.713], ["In", "2a", 0, 0, 0], ["Ru", "4i", 0.3316, 0, 0.0038], ["O", "4e", 0.25, 0.25, 0], ["O", "4i", 0.0616, 0, 0.337], ["O", "4i", 0.2799, 0, 0.6844], ["O", "4i", 0.3806, 0, 0.3197], ["O", "8j", 0.0866, 0.2628, -0.0073]], "relaxed_in": "r²SCAN", "starting_structure": "a guess, made by putting other elements into another crystal's structure, and relaxing or resizing it with learned potentials"}, "values": {"log_moment_slope_with_log_volume": 0.08, "hydrostatic_bulk_modulus_GPa": 123}, "ground_state": {"method": "r²SCAN", "program": "dft", "energy_above_hull_meV_per_atom": 0, "magnetic_order": "ferromagnetic", "kind_of_order_is_decided_in_this_method": false}, "notes_on_the_results": {"notes": ["With 2% less and more volume (steps of 0.02 in ln V), and the shape and atoms relaxed, in the same magnetic order, the pressure changes by +2.64 and −2.27 GPa, which is a bulk modulus of 123 GPa. Each 1% of volume changes a by 0.42%, b by 0.34% and c by 0.27%, and the angles too.", "The integral of the spin density's size, which is 0.25 μB per atom, changes by −0.15% when squeezed and by +0.17% when stretched, so d ln m/d ln V is 0.08. The net moment doesn't change.", "The remaining notes are on the crystal's structure and ground state.", "The magnetic order is undecided, since the lowest states are too close to rank with confidence.", "The ground state leaves out spin–orbit coupling, which is strong on Ru, and can change or remove the moments, and with them the order and any gap."]}, "run_times": {"this_property": ["r²SCAN relaxation in a fixed cell, 9 runs (21 atoms, 315 k-points, spin-polarised): from 66 s (3 steps) to 1.9 min (4 steps) on 16 vCPUs (AMD EPYC), summing to 14 min."]}}